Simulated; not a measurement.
{"formula": "LaRhCuP2", "space_group": "I-4m2", "property": "relaxed structure and formation energy", "method": {"name": "r²SCAN", "program": "dft", "known_error": "On compounds other than oxides and halides in our tests, it missed measured formation enthalpies by 0.06 eV per atom and volumes by 1.6% on average. Its competing phases and elements may have used any of our builds. Put on one zero, their energies agreed within 0.13 meV per atom in nine of ten, but about one magnetic run in fifty ended in another state."}, "notes": ["A learned potential took the relaxation's first steps, and DFT finished it. No distortion of lower symmetry was looked for, except any that an order of spins or orbitals brings, so the crystal may be unstable against one.", "The hull is built from a list of measured and predicted phases of these elements, in the same method. Most of those were relaxed by a learned potential and then loosely by DFT, which in a few left the potential's cell as it was.", "In our tests the cohesive energies of 22 transition metals missed by 0.4 eV per atom on average, and a compound carries its elements' errors in proportion.", "The states at the Fermi level are averaged over about 0.1 eV.", "The formation energy is relative to double hcp La, fcc Rh, fcc Cu and black P (measured enthalpies usually start from red P or else from white P, which lies higher).", "Our list of phases has no other structure of this formula, so none was compared."], "structure": {"cell": {"a": 4.078, "c": 9.99}, "sites": [["La", "2a", 0, 0, 0], ["Rh", "2c", 0, 0.5, 0.25], ["Cu", "2d", 0, 0.5, 0.75], ["P", "4e", 0, 0, 0.378]], "relaxed_in": "r²SCAN", "before_relaxation": {"source": "a calculated one from the Alexandria database", "space_group": "I-4m2", "cell": {"a": 4.087, "c": 10.024}, "sites": [["La", "2a", 0, 0, 0], ["Rh", "2c", 0, 0.5, 0.25], ["Cu", "2d", 0, 0.5, 0.75], ["P", "4e", 0, 0, 0.3804]]}}, "values": {"formation_energy_eV_per_atom": -0.986, "energy_above_hull_meV_per_atom": 60, "cohesive_energy_eV_per_atom": 4.99, "band_gap_eV": 0.0, "states_at_fermi_level_per_eV_per_atom": 0.3, "unenhanced_sommerfeld_coefficient_mJ_per_K2_per_mol_of_atoms": 0.71, "density_g_per_cm3": 7.34, "volume_Å3_per_atom": 16.62, "magnetic_order": "none", "dimensions_of_bonding": 3, "is_polar": false, "nearest_neighbours_Å": {"Cu–P": 2.41, "Rh–P": 2.41, "La–P": 3.13}, "neighbours": {"La": "8 P at 3.13 Å, 4 Rh at 3.22 Å and 4 Cu at 3.22 Å [2 more P at 3.78 Å]", "Rh": "4 P at 2.41 Å, 4 Cu at 2.88 Å and 4 La at 3.22 Å [RhP₄ tetrahedron, angles 106 to 116°]", "Cu": "4 P at 2.41 Å, 4 Rh at 2.88 Å and 4 La at 3.22 Å [CuP₄ tetrahedron, angles 106 to 116°]", "P": "2 Rh at 2.41 Å, 2 Cu at 2.41 Å, 1 P at 2.44 Å and 4 La at 3.13 Å"}, "lowest_mixture_of_other_formulas": [{"formula": "LaP", "space_group": "Fm-3m", "share_of_atoms": 0.4, "formation_energy_eV_per_atom": -1.823, "structure_is_from": "the Materials Project"}, {"formula": "RhP2", "space_group": "P2_1/c", "share_of_atoms": 0.2, "formation_energy_eV_per_atom": -0.741, "structure_is_from": "the Materials Project"}, {"formula": "Rh2P", "space_group": "Fm-3m", "share_of_atoms": 0.2, "formation_energy_eV_per_atom": -0.844, "structure_is_from": "the Materials Project"}, {"formula": "Cu", "share_of_atoms": 0.2}], "energy_above_that_mixture_meV_per_atom": 60}, "notes_on_the_results": {"notes": ["Through its 8 P, La shares faces with 4 La, edges with 4 La, 4 Rh and 4 Cu, and corners with 8 Rh and 8 Cu. Through its 4 P, Rh shares edges with 4 La and 4 Cu, and corners with 8 La and 4 Rh (Rh–P–Rh 116°). Through its 4 P, Cu shares edges with 4 La and 4 Rh, and corners with 8 La and 4 Cu (Cu–P–Cu 116°).", "No lower state came from starting with parallel or opposed spins."]}, "run_times": {"relaxation_and_ground_state": ["The learned potential PET-MAD, first guess at the structure, which DFT may not use (5 atoms): 13 s on 4 vCPUs (Intel Xeon).", "r²SCAN single point, 11 runs: from 6 s (5 atoms, 400 k-points, light settings) to 27 s (10 atoms, 216 k-points, spin-polarised, light settings) on 4 vCPUs (AMD EPYC), summing to 2.2 min.", "r²SCAN single point (10 atoms, 256 k-points, spin-polarised, light settings): 13 s on 16 vCPUs (AMD EPYC).", "r²SCAN relaxation (5 atoms, 512 k-points, 5 steps): 14 s on 4 vCPUs (AMD EPYC).", "r²SCAN single point with band energies (5 atoms, 512 k-points, bands at 284 k-points): 21 s on 4 vCPUs (AMD EPYC).", "Together these used 15 vCPU-minutes."]}}